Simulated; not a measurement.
{"formula": "Bi2CuUS6", "space_group": "R3", "property": "band gap", "method": {"name": "HSE06, without phonons or spin–orbit coupling", "program": "dft", "known_error": "We have no test on such magnets, and in our tests on four magnetic dioxides of actinides HSE06 missed the measured gap by 0.3 eV on average."}, "notes": ["The least direct gap is taken within one spin.", "Spin–orbit coupling, which is left out, may narrow this gap.", "In our tests on 266 insulators with bismuth, it took 0.45 eV off the gap in the median, and up to 1.7.", "HSE06's band edges were sought on its k-mesh, at points where the ground state's bands lie at or near their edges, and where its own levels pointed to a narrower gap. So a place that symmetry doesn't fix is usually taken from those bands, and is only rough.", "HSE06 with spin–orbit coupling isn't set up here for magnets.", "Coordinates of k are in the reciprocal axes of the conventional cell.", "The remaining notes are on the crystal's structure and ground state.", "A partly filled 5f shell has several states in r²SCAN, and a calculation can end in one that is up to 0.1 eV per atom above the lowest, with another gap and another ranking of the magnetic orders.", "The ground state's moments on uranium are the spins alone, without the orbital moments that spin–orbit coupling brings. The real moments on uranium, and their order, may be quite different, or they may vanish.", "r²SCAN puts the filled 5f levels of uranium too high and the empty ones too low, so the real gap may be much wider than r²SCAN's.", "The ground state's two gaps alone don't show whether spin–orbit coupling has inverted the bands.", "r²SCAN+rVV10 can choose the wrong magnetic order, or give one to a crystal that really has none."], "caution": "The crystal's structure or ground state is in some doubt; see the notes after the results.", "values": {"band_gap_eV": 1.93, "gap_type": "between opposite spins", "valence_top_at": "Γ", "conduction_bottom_at": "zone-boundary point k = (0.5, 0, 0.5)", "least_direct_gap_eV": 2.12, "least_direct_gap_at": "near k = (0.11, 0.24, 0.49)", "band_gap_with_spin_orbit_eV": null}, "structure": {"cell": {"a": 6.829, "c": 18.456}, "sites": [["Bi", "3a", 0, 0, 0], ["Bi", "3a", 0, 0, 0.4854], ["Cu", "3a", 0, 0, 0.2335], ["U", "3a", 0, 0, 0.8045], ["S", "9b", 0.0122, 0.3774, 0.5601], ["S", "9b", 0.039, 0.707, 0.3932]], "relaxed_in": "r²SCAN+rVV10", "starting_structure": "a calculated one from the Alexandria database"}, "ground_state": {"method": "r²SCAN+rVV10", "program": "dft", "energy_above_hull_meV_per_atom": 83, "band_gap_eV": 1.2, "band_gap_with_spin_orbit_eV": 0.86, "magnetic_order": "ferromagnetic", "kind_of_order_is_decided_in_this_method": false}, "notes_on_the_results": {"notes": ["The valence top is in the minority spin, and the conduction bottom in the other.", "The remaining notes are on the crystal's structure and ground state.", "The magnetic order is undecided, since the lowest states are too close to rank with confidence.", "The gap depends on the order: in r²SCAN+rVV10 and on the same k-points, another state, with opposed spins and no net moment, has a gap that is 0.09 eV wider."]}, "run_times": {"this_property": ["HSE06 single point with band energies, 2 runs (10 atoms, 3×3×3 k-mesh, bands at 4 k-points, spin-polarised): 2.7 to 3.3 min each on 16 vCPUs (Intel Xeon).", "PBEsol+U single point, 2 runs (10 atoms, 16 k-points, spin-polarised): 20 to 95 s each on 4 vCPUs (Intel Xeon).", "PBEsol+U search for the lowest filling of the orbitals (10 atoms, 16 k-points, spin-polarised, light settings): 1.7 min on 4 vCPUs (Intel Xeon).", "Together these used 1.8 vCPU-hours."]}}